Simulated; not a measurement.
{"formula": "NiAu2Sb6", "space_group": "P-31m", "property": "relaxed structure and formation energy", "method": {"name": "r²SCAN+rVV10", "program": "dft"}, "notes": ["A learned potential took the relaxation's first steps, and DFT finished it. No distortion of lower symmetry was looked for, except any that an order of spins or orbitals brings, so the crystal may be unstable against one.", "The values with spin–orbit coupling rest on a further run, with no atom moved. All the others leave it out.", "The hull is built from a list of measured and predicted phases of these elements, in the same method. Most of those were relaxed by a learned potential and then loosely by DFT, which in a few left the potential's cell as it was.", "In our tests the cohesive energies of 22 transition metals missed by 0.4 eV per atom on average, and a compound carries its elements' errors in proportion.", "The states at the Fermi level are averaged over about 0.1 eV.", "The formation energy is relative to ferromagnetic fcc Ni, fcc Au and rhombohedral Sb.", "Our list of phases has no other structure of this formula, so none was compared."], "structure": {"cell": {"a": 6.828, "c": 5.441}, "sites": [["Ni", "1a", 0, 0, 0], ["Au", "2d", "1/3", "2/3", 0.5], ["Sb", "6k", 0.3468, 0, 0.1983]], "relaxed_in": "r²SCAN+rVV10", "before_relaxation": {"source": "a calculated one from the Alexandria database", "space_group": "P-31m", "cell": {"a": 6.892, "c": 5.573}, "sites": [["Ni", "1a", 0, 0, 0], ["Au", "2d", "1/3", "2/3", 0.5], ["Sb", "6k", 0.3482, 0, 0.1954]]}}, "values": {"formation_energy_eV_per_atom": -0.026, "energy_above_hull_meV_per_atom": 80, "cohesive_energy_eV_per_atom": 3.28, "band_gap_eV": 0.0, "states_at_fermi_level_per_eV_per_atom": 0.37, "unenhanced_sommerfeld_coefficient_mJ_per_K2_per_mol_of_atoms": 0.88, "density_g_per_cm3": 8.94, "volume_Å3_per_atom": 24.41, "magnetic_order": "none", "formation_energy_with_spin_orbit_eV_per_atom": -0.033, "band_gap_with_spin_orbit_eV": 0.0, "states_at_fermi_level_with_spin_orbit_per_eV_per_atom": 0.38, "dimensions_of_bonding": 3, "is_polar": false, "nearest_neighbours_Å": {"Ni–Sb": 2.6, "Au–Sb": 2.77}, "neighbours": {"Ni": "6 Sb at 2.60 Å", "Au": "6 Sb at 2.77 Å [octahedron]", "Sb": "1 Ni at 2.60 Å, 2 Au at 2.77 Å and 3 Sb (1 at 3.01 and 2 at 3.20 Å)"}, "shortest_distances_of_other_pairs_Å": {"Au–Au": 3.94}, "lowest_mixture_of_other_formulas": [{"formula": "AuSb2", "space_group": "Pa-3", "share_of_atoms": 0.667, "formation_energy_eV_per_atom": -0.055, "structure_is_from": "the Materials Project"}, {"formula": "NiSb2", "space_group": "Pnnm", "share_of_atoms": 0.333, "formation_energy_eV_per_atom": -0.207, "structure_is_from": "the Materials Project"}], "energy_above_that_mixture_meV_per_atom": 80}, "notes_on_the_results": {"notes": ["No lower state came from starting with parallel or opposed spins."], "on_the_method": {"known_error": "On compounds with a large volume per atom in our tests, it missed measured formation enthalpies by 0.06 eV per atom and volumes by 1.7% on average. Its competing phases and elements may have used any of our builds. Put on one zero, their energies agreed within 0.13 meV per atom in nine of ten, but about one magnetic run in fifty ended in another state."}}, "run_times": {"relaxation_and_ground_state": ["The learned potential PET-OMat, first guess at the structure, which DFT may not use (9 atoms): 7 s on 4 vCPUs (AMD EPYC).", "r²SCAN+rVV10 single point, 7 runs (9 atoms): from 8 s (192 k-points, light settings) to 14 s (175 k-points, spin-polarised, light settings) on 4 vCPUs (AMD EPYC), summing to 79 s.", "r²SCAN+rVV10 single point, 4 runs: from 9 s (9 atoms, 576 k-points) to 25 s (18 atoms, 96 k-points, spin-polarised, light settings) on 16 vCPUs (AMD EPYC), summing to 68 s.", "r²SCAN+rVV10 relaxation (9 atoms, 252 k-points, 6 steps): 10 s on 16 vCPUs (AMD EPYC).", "r²SCAN+rVV10 single point with band energies (9 atoms, 252 k-points, bands at 138 k-points): 10 s on 16 vCPUs (AMD EPYC).", "r²SCAN+rVV10 single point with density of states (9 atoms, 96 k-points, 768-point k-mesh for the density of states): 8 s on 16 vCPUs (AMD EPYC).", "r²SCAN+rVV10+SOC single point with density of states (9 atoms, 96 k-points, 768-point k-mesh for the density of states): 24 s on 16 vCPUs (AMD EPYC).", "Together these used 38 vCPU-minutes."]}}